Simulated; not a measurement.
{"material": "amorphous SiO₂/largely crystalline HfO₂ with an oxide layer of 50% Al and 50% Sn", "family": "dipole layers between amorphous silica and largely crystalline hafnia", "design": {"dopant": "Al", "codopant": "Sn", "share": 50}, "added_cations_1e14_per_cm2": {"Al": 3.63, "Sn": 3.63}, "method": "Learned potentials made this structure. NEP89 quenched the two films, and PET-MAD relaxed them, and then, with every mass set to 25 u, melted the middle of the stack at 5000 K, held it at 3200 K for 4.5 ps, cooled it to 1400 K in 9 ps and then to 100 K, and relaxed it. r²SCAN at 500 eV (PAW, Γ point, dipole correction) then relaxed it for up to 12 steps, towards 0.12 eV/Å. Atoms tagged 0 stayed where the potentials put them, and those tagged 2 moved as one body. The undoped stacks' and crystalline oxides' values were calculated beforehand in the DFT code, with the same PAW files. A threshold shift is the vacuum step of a blank, which is the same stack with a layer of HfO₂, less this stack's.", "check_against_measurements": "This method missed its check: for six elements, differences between mean shifts were 0.32 V off, where 0.25 was allowed and predicting no change gives 0.44. That supports a large change's direction, and not its size. The other quantities are unchecked. Measured with Al alone, in other stacks: +40 mV for each 10¹⁴/cm² (Suarez-Segovia et al., IEEE Electron Device Letters), and +0.12 V for 0.56 nm of its oxide (Zheng et al., IEEE Transactions on Electron Devices, 2022). No measured shift was compared for Sn.", "limits": "There is no silicon channel, gate metal or fixed charge, and the layer was put at the interface by hand. The potentials have no explicit long-range electrostatics. PET-MAD's energies favour large dipoles more than r²SCAN's do, so it probably exaggerates differences between layers. The slab's free faces can set its gap. The melt's height is fixed by an assumed volume for each oxide, which the added thickness mostly repeats.", "note": "This is one small glass. Its step scatters from glass to glass by 0.6 to 1.2 V, depending on the layer, so only the mean of many is a prediction. A state's shares are as the DFT code divides it among the atoms, and another division would give other shares.", "zero_of_the_shifts": "The blank only adds HfO₂ to HfO₂, which should shift nothing, yet its vacuum step lies 0.26 ± 0.05 V from that of the stack with no layer, for an unknown cause. So the zero of these shifts is unsure by about that much, and those from the blank were mostly more negative than the measured ones.", "threshold_shift_of_all_cells_V": {"mean": 0.034, "standard_error": 0.079, "cells": 118, "mean_from_the_stack_with_no_layer": 0.298}, "r2SCAN": {"vacuum_step_hafnia_less_silica_eV": -1.127, "slab_gap_eV": 2.523, "highest_filled_state_shares": {"Si": 0.0, "O": 0.95, "Hf": 0.05, "Al": 0.0, "Sn": 0.0}, "lowest_empty_state_shares": {"Si": 0.03, "O": 0.56, "Hf": 0.03, "Al": 0.01, "Sn": 0.37}, "threshold_shift_V": -0.353, "largest_force_left_eV_per_angstrom": 0.073, "dopants": {"Al": {"effective_coordination_number": 3.9, "oxygen_bond_angstrom": 1.763, "share_of_its_oxygens_on_Si": 0.33, "share_of_its_oxygens_on_Hf": 0.53}, "Sn": {"effective_coordination_number": 4.59, "oxygen_bond_angstrom": 2.007, "share_of_its_oxygens_on_Si": 0.31, "share_of_its_oxygens_on_Hf": 0.5}}, "Si_O_Si_bridges": 42, "oxygens_on_one_Si": 12, "O_O_bonds": 0}, "structure_from_the_learned_potentials": {"cell_angstrom": [10.5, 10.5, 29.0], "elements": "Si O Si O O O O O O Si O O Si O O O Si O O O Si O O O Si O O O O O Si O Si Si Si Si Si Si O O O O O Si Si O O O Si O O Si O Si Si O O Si O Si O O O O Si O O O O O Si O O Hf O O O O O O O O Hf Hf O Hf O O Hf O O O O O O O O O Hf Hf Hf Hf Hf Hf Hf O Hf O O O O O Hf Hf Hf Hf O O O Hf O O O Hf O O O Hf O O O O O Hf Hf O O O O Hf O Hf O O Al O O O O Al O Sn O O Sn Al O O O O O O Sn Al Sn O", "tags": "0010100110000100011111110000010100001110001101101101011001100100011011102112212211121121212121122212121112211112112122112222112222121221121212211111111111111111111111", "positions_angstrom": [[4.132, 8.754, 5.928], [2.688, 8.373, 5.227], [9.709, 9.67, 11.932], [7.721, 10.191, 6.29], [8.147, 9.499, 11.459], [3.812, 10.216, 6.536], [1.936, 1.716, 6.047], [4.777, 4.357, 10.768], [4.195, 6.315, 15.863], [5.612, 3.394, 6.64], [0.353, 2.418, 8.137], [10.269, 0.332, 6.643], [8.254, 7.881, 8.464], [9.599, 2.946, 10.284], [8.756, 3.938, 7.899], [3.432, 5.638, 8.347], [9.342, 2.672, 8.73], [2.394, 2.002, 10.774], [2.832, 8.124, 11.9], [4.909, 1.799, 10.089], [3.983, 8.682, 10.836], [7.047, 3.12, 10.499], [8.484, 2.07, 12.478], [1.525, 6.566, 10.186], [0.407, 1.832, 6.598], [3.043, 1.366, 8.316], [9.001, 9.326, 8.447], [4.945, 4.82, 6.217], [0.233, 7.231, 5.548], [0.176, 8.459, 11.427], [9.237, 6.753, 5.986], [3.734, 7.811, 9.525], [8.638, 3.799, 6.272], [2.546, 6.866, 8.972], [3.883, 5.871, 6.792], [1.753, 7.31, 6.074], [1.377, 7.39, 11.602], [4.642, 4.926, 16.54], [3.558, 10.187, 10.461], [9.83, 2.774, 5.771], [2.514, 5.866, 5.896], [5.71, 3.415, 8.245], [0.515, 2.746, 12.476], [2.001, 2.068, 12.327], [7.04, 8.724, 6.07], [8.43, 6.016, 14.622], [2.116, 0.683, 13.067], [8.46, 1.379, 8.252], [5.57, 3.248, 9.847], [10.227, 0.541, 11.201], [4.424, 7.41, 6.816], [7.185, 8.213, 11.239], [5.634, 8.903, 5.266], [7.536, 5.892, 13.314], [9.828, 2.047, 11.592], [9.16, 6.843, 7.609], [8.917, 5.226, 5.559], [3.454, 1.168, 9.864], [7.764, 7.433, 9.926], [3.354, 1.25, 6.748], [6.888, 8.104, 7.592], [0.866, 6.329, 12.749], [7.098, 3.296, 5.975], [4.581, 2.198, 6.236], [8.854, 0.055, 7.402], [2.82, 3.349, 13.033], [7.954, 4.635, 12.404], [1.863, 7.658, 7.693], [7.53, 7.268, 12.497], [6.392, 2.236, 16.897], [7.364, 3.152, 12.09], [8.114, 7.74, 5.324], [9.166, 1.566, 23.719], [4.518, 1.734, 16.247], [10.492, 5.277, 19.161], [6.357, 1.564, 23.769], [9.166, 5.068, 23.717], [7.911, 8.588, 20.098], [1.427, 3.315, 21.958], [3.922, 8.565, 23.72], [2.799, 5.054, 20.14], [1.132, 3.281, 18.282], [0.944, 8.467, 17.386], [10.461, 10.313, 23.346], [7.972, 7.0, 18.065], [3.713, 3.315, 19.514], [3.917, 1.571, 23.715], [8.168, 4.928, 20.087], [7.794, 1.566, 22.246], [2.76, 1.609, 20.227], [3.958, 6.814, 21.76], [8.494, 3.114, 17.884], [9.172, 8.567, 23.72], [3.533, 4.667, 17.766], [2.836, 8.602, 20.143], [3.914, 5.068, 23.721], [6.356, 5.064, 23.771], [3.952, 3.322, 21.76], [8.627, 7.181, 16.215], [5.211, 6.815, 23.346], [6.464, 8.799, 18.253], [2.545, 5.066, 22.244], [9.574, 3.239, 19.593], [9.12, 6.705, 19.632], [3.591, 6.853, 19.562], [6.677, 3.316, 21.957], [10.464, 6.815, 23.342], [1.51, 9.562, 15.394], [5.244, 7.298, 18.756], [8.254, 1.638, 20.184], [6.159, 4.952, 17.076], [9.203, 3.314, 21.763], [1.359, 5.193, 17.571], [1.374, 1.459, 17.485], [7.794, 5.066, 22.246], [3.585, 10.399, 19.519], [9.206, 10.314, 21.762], [1.107, 5.066, 23.767], [5.276, 10.146, 16.922], [9.143, 10.328, 19.676], [1.106, 1.564, 23.773], [6.363, 8.567, 23.772], [6.68, 10.314, 21.954], [5.206, 3.316, 23.344], [4.441, 3.657, 15.489], [3.577, 1.758, 18.022], [6.682, 6.817, 21.959], [5.214, 10.314, 23.344], [1.43, 10.316, 21.958], [3.956, 10.312, 21.763], [8.003, 10.317, 18.016], [9.206, 6.817, 21.76], [5.597, 3.404, 19.322], [2.549, 8.566, 22.246], [2.543, 1.566, 22.247], [0.038, 6.603, 16.841], [6.896, 8.219, 16.16], [1.433, 6.817, 21.952], [2.248, 7.027, 18.016], [10.457, 3.314, 23.346], [9.698, 8.873, 16.21], [7.798, 8.566, 22.247], [1.113, 8.564, 23.769], [10.322, 8.563, 19.03], [4.667, 6.792, 14.29], [3.525, 5.794, 13.296], [2.044, 10.104, 18.051], [10.436, 1.229, 19.012], [2.418, 1.585, 15.753], [10.302, 10.08, 15.102], [1.336, 4.566, 15.618], [4.682, 4.216, 12.765], [10.142, 1.076, 16.156], [9.815, 9.845, 13.502], [8.149, 1.286, 16.686], [2.64, 0.215, 14.639], [4.99, 8.418, 13.949], [5.941, 5.645, 13.685], [7.538, 0.367, 15.018], [4.409, 0.493, 14.625], [6.043, 2.843, 12.982], [5.586, 8.559, 11.182], [1.764, 4.98, 13.825], [6.745, 3.621, 18.029], [5.951, 9.659, 15.101], [5.438, 10.022, 19.445]]}, "structure_after_r2SCAN": {"cell_angstrom": [10.5, 10.5, 29.0], "elements": "Si O Si O O O O O O Si O O Si O O O Si O O O Si O O O Si O O O O O Si O Si Si Si Si Si Si O O O O O Si Si O O O Si O O Si O Si Si O O Si O Si O O O O Si O O O O O Si O O Hf O O O O O O O O Hf Hf O Hf O O Hf O O O O O O O O O Hf Hf Hf Hf Hf Hf Hf O Hf O O O O O Hf Hf Hf Hf O O O Hf O O O Hf O O O Hf O O O O O Hf Hf O O O O Hf O Hf O O Al O O O O Al O Sn O O Sn Al O O O O O O Sn Al Sn O", "tags": "0010100110000100011111110000010100001110001101101101011001100100011011102112212211121121212121122212121112211112112122112222112222121221121212211111111111111111111111", "positions_angstrom": [[4.132, 8.754, 5.928], [2.688, 8.373, 5.227], [9.726, 9.662, 11.942], [7.721, 10.191, 6.29], [8.158, 9.461, 11.508], [3.812, 10.216, 6.536], [1.936, 1.716, 6.047], [4.783, 4.365, 10.804], [4.203, 6.394, 15.809], [5.612, 3.394, 6.64], [0.353, 2.418, 8.137], [10.269, 0.332, 6.643], [8.254, 7.881, 8.464], [9.602, 2.936, 10.279], [8.756, 3.938, 7.899], [3.432, 5.638, 8.347], [9.342, 2.672, 8.73], [2.423, 2.03, 10.77], [2.856, 8.151, 11.892], [4.933, 1.82, 10.088], [4.004, 8.693, 10.818], [7.059, 3.184, 10.512], [8.464, 1.982, 12.42], [1.547, 6.565, 10.203], [0.407, 1.832, 6.598], [3.043, 1.366, 8.316], [9.001, 9.326, 8.447], [4.945, 4.82, 6.217], [0.233, 7.231, 5.548], [0.184, 8.443, 11.446], [9.237, 6.753, 5.986], [3.727, 7.83, 9.507], [8.638, 3.799, 6.272], [2.546, 6.866, 8.972], [3.883, 5.871, 6.792], [1.753, 7.31, 6.074], [1.408, 7.402, 11.611], [4.657, 5.013, 16.503], [3.602, 10.204, 10.45], [9.83, 2.774, 5.771], [2.514, 5.866, 5.896], [5.71, 3.415, 8.245], [0.492, 2.705, 12.453], [2.004, 2.118, 12.316], [7.04, 8.724, 6.07], [8.465, 6.097, 14.66], [2.159, 0.744, 13.071], [8.46, 1.379, 8.252], [5.58, 3.279, 9.857], [10.231, 0.503, 11.148], [4.424, 7.41, 6.816], [7.201, 8.179, 11.244], [5.634, 8.903, 5.266], [7.594, 5.863, 13.351], [9.826, 2.001, 11.564], [9.16, 6.843, 7.609], [8.917, 5.226, 5.559], [3.478, 1.189, 9.864], [7.776, 7.424, 9.919], [3.354, 1.25, 6.748], [6.888, 8.104, 7.592], [0.938, 6.365, 12.793], [7.098, 3.296, 5.975], [4.581, 2.198, 6.236], [8.854, 0.055, 7.402], [2.802, 3.414, 13.029], [8.036, 4.552, 12.53], [1.863, 7.658, 7.693], [7.559, 7.183, 12.451], [6.427, 2.356, 16.916], [7.38, 3.123, 12.106], [8.114, 7.74, 5.324], [9.187, 1.738, 23.734], [4.568, 1.793, 16.265], [10.517, 5.42, 19.195], [6.378, 1.736, 23.784], [9.188, 5.24, 23.731], [7.928, 8.752, 20.103], [1.448, 3.487, 21.972], [3.943, 8.736, 23.735], [2.831, 5.23, 20.124], [1.22, 3.427, 18.342], [0.98, 8.613, 17.414], [10.482, 10.485, 23.36], [8.016, 7.147, 18.078], [3.723, 3.471, 19.512], [3.938, 1.743, 23.73], [8.183, 5.091, 20.092], [7.815, 1.738, 22.261], [2.761, 1.774, 20.232], [3.979, 6.986, 21.775], [8.525, 3.276, 17.885], [9.193, 8.739, 23.734], [3.558, 4.766, 17.73], [2.856, 8.764, 20.168], [3.935, 5.24, 23.735], [6.377, 5.236, 23.785], [3.972, 3.494, 21.775], [8.677, 7.294, 16.235], [5.232, 6.987, 23.36], [6.495, 8.943, 18.255], [2.566, 5.238, 22.259], [9.595, 3.39, 19.611], [9.146, 6.856, 19.652], [3.64, 7.035, 19.603], [6.698, 3.487, 21.971], [10.484, 6.987, 23.356], [1.537, 9.669, 15.414], [5.274, 7.442, 18.739], [8.28, 1.802, 20.193], [6.171, 5.058, 17.044], [9.224, 3.486, 21.777], [1.409, 5.346, 17.634], [1.425, 1.614, 17.514], [7.814, 5.238, 22.26], [3.603, 10.556, 19.564], [9.227, 10.486, 21.776], [1.128, 5.238, 23.782], [5.329, 10.268, 16.894], [9.17, 10.482, 19.69], [1.127, 1.736, 23.788], [6.384, 8.739, 23.786], [6.701, 10.486, 21.968], [5.227, 3.488, 23.358], [4.476, 3.736, 15.444], [3.619, 1.885, 18.028], [6.703, 6.988, 21.974], [5.235, 10.486, 23.359], [1.451, 10.488, 21.972], [3.977, 10.484, 21.777], [8.035, 10.466, 18.028], [9.227, 6.989, 21.774], [5.605, 3.54, 19.311], [2.57, 8.738, 22.26], [2.564, 1.738, 22.261], [0.083, 6.73, 16.872], [6.957, 8.354, 16.166], [1.454, 6.989, 21.966], [2.291, 7.182, 18.056], [10.478, 3.486, 23.361], [9.726, 8.994, 16.236], [7.819, 8.738, 22.262], [1.134, 8.736, 23.783], [10.354, 8.721, 19.054], [4.767, 6.852, 14.256], [3.598, 5.846, 13.279], [2.067, 10.252, 18.085], [10.434, 1.386, 18.98], [2.47, 1.67, 15.768], [10.323, 10.189, 15.112], [1.378, 4.662, 15.678], [4.71, 4.216, 12.808], [10.178, 1.194, 16.164], [9.856, 9.898, 13.507], [8.199, 1.433, 16.7], [2.669, 0.309, 14.651], [5.153, 8.466, 13.919], [5.999, 5.63, 13.712], [7.598, 0.505, 15.038], [4.439, 0.552, 14.623], [6.044, 2.814, 12.975], [5.606, 8.535, 11.16], [1.864, 5.071, 13.904], [6.762, 3.754, 18.031], [6.023, 9.769, 15.076], [5.452, 10.173, 19.422]]}, "run_times": ["melt and quench of 2 cells with the learned potential PET-MAD, 64 runs (166 atoms): 2,218 to 4,771 s each on 4 vCPUs (AMD EPYC, Intel Xeon).", "r²SCAN relaxation, 128 runs (166 atoms): 93 to 1,556 s each on 16 vCPUs (AMD EPYC, Intel Xeon).", "HSE06 single point, 4 runs (166 atoms): 420 to 564 s each on 16 vCPUs (AMD EPYC)."]}